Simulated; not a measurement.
{"formula": "In2O3", "space_group": "Ia-3", "property": "shifts of the vibrations at Γ with pressure", "method": {"name": "harmonic modes at Γ, from force constants by perturbation theory in r²SCAN, in cells with 2% less and more volume, with the shape and atoms relaxed", "program": "The DFT code, with our own scripts for the modes and their slopes", "known_error": "In our tests on 14 insulators without moments, half of 62 measured slopes, all under 10 cm⁻¹ per GPa, were met within 0.4, and nine in ten within 1.1."}, "notes": ["A Grüneisen parameter is −d ln ν/d ln V, and a slope is that times the frequency over the bulk modulus, both at zero pressure and 0 K.", "In our tests, two codes' Grüneisen parameters differed by up to 0.15 for lines above 170 cm⁻¹, and mostly by up to 0.4 for those from 90 to 150, and none under 90 was compared. For a line near 90 cm⁻¹ that pressure softens fast, they were −5.9 and −4.4.", "Polar modes are taken at their transverse frequencies.", "The remaining notes are on the crystal's structure and ground state.", "The gap of an oxide of Zn, Cd, In or tetravalent Sn in r²SCAN is often half the real one."], "structure": {"cell": {"a": 10.158}, "sites": [["In", "8a", 0, 0, 0], ["In", "24d", 0.2839, 0, 0.25], ["O", "48e", 0.0954, 0.1401, 0.6321]], "relaxed_in": "r²SCAN", "starting_structure": "a measured one from the Crystallography Open Database"}, "values": {"highest_mode_slope_cm-1_per_GPa": 5.5, "highest_mode_gruneisen_parameter": 1.49, "least_gruneisen_parameter_of_modes_from_50_cm-1": -0.6, "modes": [{"frequency_cm-1": 98, "symmetry": "Au", "allowed_in": "neither Raman nor infrared", "gruneisen_parameter": -0.6, "slope_cm-1_per_GPa": -0.4, "kinetic_energy_and_motion": "In 95%"}, {"frequency_cm-1": 109, "symmetry": "Tg", "allowed_in": "Raman", "gruneisen_parameter": 0.2, "slope_cm-1_per_GPa": 0.1, "kinetic_energy_and_motion": "In 94%"}, {"frequency_cm-1": 133, "symmetry": "Ag", "allowed_in": "Raman", "gruneisen_parameter": 1.2, "slope_cm-1_per_GPa": 0.9, "kinetic_energy_and_motion": "In 90%"}, {"frequency_cm-1": 304, "symmetry": "Ag", "allowed_in": "Raman", "gruneisen_parameter": 2.11, "slope_cm-1_per_GPa": 3.8, "kinetic_energy_and_motion": "O 93%; stretches In–O"}, {"frequency_cm-1": 489, "symmetry": "Ag", "allowed_in": "Raman", "gruneisen_parameter": 1.21, "slope_cm-1_per_GPa": 3.5, "kinetic_energy_and_motion": "O 98%; stretches In–O"}, {"frequency_cm-1": 508, "symmetry": "Tg", "allowed_in": "Raman", "gruneisen_parameter": 1.7, "slope_cm-1_per_GPa": 5.1, "kinetic_energy_and_motion": "O 99%; stretches In–O"}, {"frequency_cm-1": 536, "symmetry": "Tg", "allowed_in": "Raman", "gruneisen_parameter": 1.44, "slope_cm-1_per_GPa": 4.6, "kinetic_energy_and_motion": "O 98%; stretches In–O"}, {"frequency_cm-1": 584, "symmetry": "Eg", "allowed_in": "Raman", "gruneisen_parameter": 1.51, "slope_cm-1_per_GPa": 5.2, "kinetic_energy_and_motion": "O 100%; stretches In–O"}, {"frequency_cm-1": 593, "symmetry": "Ag", "allowed_in": "Raman", "gruneisen_parameter": 1.52, "slope_cm-1_per_GPa": 5.3, "kinetic_energy_and_motion": "O 99%; stretches In–O"}, {"frequency_cm-1": 620, "symmetry": "Tg", "allowed_in": "Raman", "gruneisen_parameter": 1.49, "slope_cm-1_per_GPa": 5.5, "kinetic_energy_and_motion": "O 97%; stretches In–O"}], "other_modes_as_cm-1_and_gruneisen_parameter": [[102, -0.3], [116, 0.6], [118, 0.6], [125, 0.7], [149, 0.9], [153, 1.6], [154, 1.0], [169, 1.2], [171, 1.05], [197, 1.35], [205, 1.55], [209, 1.64], [211, 1.31], [214, 1.48], [260, 1.29], [304, 1.34], [305, 1.76], [311, 1.8], [314, 1.56], [326, 1.2], [358, 1.9], [361, 1.98], [371, 1.74], [379, 2.09]], "bulk_modulus_GPa": 169}, "measured": ["The measured highest Raman-active phonon that isn't an LO mode is 636 cm⁻¹, at 10 K, by Raman spectroscopy, on a single crystal (Feldl et al., arXiv:2104.08092, 2021).", "A measured frequency includes anharmonicity, which a harmonic one leaves out, and a mode that the measurement doesn't see can lie higher.", "Measured: bulk modulus 194.24 GPa (cubic).", "Measured: bulk modulus 184 GPa (powder, synchrotron XRD in diamond anvil cell at room temperature).", "Measured: bulk modulus 194 GPa (powder, XRD equation of state)."], "ground_state": {"method": "r²SCAN", "program": "dft", "energy_above_hull_meV_per_atom": 0, "magnetic_order": "none"}, "notes_on_the_results": {"notes": ["14 more frequencies, from 384 to 605 cm⁻¹, aren't listed.", "A separate calculation of its harmonic spectrum, by frozen waves, found no imaginary mode at its own wavevectors."]}, "run_times": {"this_property": ["r²SCAN relaxation in a fixed cell, 3 runs (40 atoms, 5×5×5 k-mesh): from 20 s (1 step) to 79 s (5 steps) on 16 vCPUs, summing to 2.9 min.", "r²SCAN DFPT Γ-point phonons with their ground state, 3 runs (40 atoms, 3×3×3 k-mesh): 12 to 16 min each on 16 vCPUs, summing to 43 min.", "Together these used 12 vCPU-hours."]}}